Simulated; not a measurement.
{"formula": "Ba2Ca2Mg15", "space_group": "R-3m", "property": "optical response and colour of a metal", "method": {"name": "r²SCAN", "program": "dft", "known_error": "In our tests on 21 metals, its reflectance near 633 nm missed the measured one by 4 percentage points in the median, but by 19 to 28 in copper, TiN and AuAl₂, and in an earlier test by 38 in VN."}, "notes": ["The spectrum is that of independent particles, without local fields or spin–orbit coupling. The free electrons' damping isn't calculated, but taken as 0.1 eV. The transitions between bands are smeared by 0.1 eV, and their lifetimes, which would smooth peaks and dips, are left out.", "A reflectance is a flat surface's at normal incidence, and the colour is that of its mirror reflection in daylight. They and ε are means over polarisations. The film is free-standing and has that mean ε, and the sunlight is AM1.5G. The sphere is far smaller than the wavelength, and a value for a range is a mean over photon energy.", "The lowest plasmon is taken as the first energy at which ε₁ rises through zero with an ε₂ under 2, or under 5 if that zero is sharp. The strongest peak of energy loss can lie far higher. Over 8 eV ε₁ often grazes zero, so the plasmon can be many eV wide, and another zero could have counted. Its energy hasn't been tested against measurement."], "values": {"unscreened_plasma_energy_of_free_electrons_eV": 3.64, "least_unscreened_plasma_energy_over_polarisations_eV": 3.49, "polarisation_of_plasmon_and_onset": "along c", "lowest_plasmon_eV": 9.64, "interband_onset_eV": null, "reflectance_percent": {"450 nm": 72, "550 nm": 78, "633 nm": 79, "650 nm": 79}, "permittivity_at_633_nm": {"ε1": -18, "ε2": 11}, "interband_ε2": {"0.5 eV": 108, "0.75 eV": 69, "1 eV": 50, "1.25 eV": 33, "1.5 eV": 22, "2 eV": 10, "3 eV": 4.5, "5 eV": 1.7}, "plasmonic_quality_−ε1/ε2_at_633_nm": 1.6, "colour_CIELAB": {"L*": 91, "a*": 0, "b*": 4, "C*": 4}, "sunlight_absorbed_by_an_opaque_piece_percent": 22, "daylight_through_a_10_nm_film_percent": 35, "width_of_hyperbolic_range_eV": 0.0, "absorption_of_a_small_sphere_in_water_um2_per_um3": {"400 to 700 nm": 20, "700 to 1350 nm": 3.0}, "mean_interband_ε2_from_800_to_2500_nm": 52}, "structure": {"cell": {"a": 10.94, "c": 15.622}, "sites": [["Ba", "6c", 0, 0, 0.3437], ["Ca", "6c", 0, 0, 0.1039], ["Mg", "9d", 0.5, 0, 0.5], ["Mg", "18f", 0.2979, 0, 0], ["Mg", "18h", 0.1637, 0.8363, 0.4866]], "relaxed_in": "r²SCAN", "starting_structure": "a calculated one from the Alexandria database"}, "ground_state": {"method": "r²SCAN", "program": "dft", "energy_above_hull_meV_per_atom": 35, "magnetic_order": "none"}, "notes_on_the_results": {"notes": ["The free electrons' plasma energy is 3.64 eV (3.5 across c and 3.9 along c). The plasmon is given for light polarised along c, where the crystal conducts best. With the transitions between bands, the lowest plasmon lies at 9.64 eV, where that polarisation's ε₁ rises through zero and ε₂, with the free electrons' part, is 0.14.", "For light polarised along c, the ε₂ of the transitions between bands is already over 1 at 0.3 eV, the lowest energy that is looked at, so no onset is given. A clear window, in which it stays under 1 just above the plasmon, is looked for only where the plasmon lies under 5 eV.", "At 633 nm, depending on the polarisation, it reflects 79% across c and 81% along c, a contrast of 2 points.", "Between 0.5 and 5 eV, a small sphere of it in water absorbs with its most prominent peak at 4.82 eV, where its cross-section for each volume is 284 μm² per μm³ and ε is −3.1 + 1.4i. The sphere's plasmon needs ε₁ near −3.5 and a small ε₂."]}, "run_times": {"this_property": ["r²SCAN single point with independent-particle optics (19 atoms, 112 k-points, 262 bands, k·p interpolation between the k-points): 5.4 min on 4 vCPUs (Intel Xeon)."]}}